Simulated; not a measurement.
{"what": "the Cl 2p, Ti 2p and O 1s XPS lines at a defect", "defect": "Cl in place of N", "place": "0.9 Å inside the electrode from interface 1", "stack": "orthorhombic Hf₀.₅Zr₀.₅O₂ between TiN(111) electrodes with 5.6 more O per nm²", "series": ["XPS lines: The electrode's outermost N site at interface 1, in a stack of orthorhombic Hf₀.₅Zr₀.₅O₂ between TiN(111) electrodes with 5.6 more O per nm², by what takes it"], "model": "The clean cell has 374 atoms and an area of 160 Å², with sides of 15.2 and 10.5 Å. It repeats the electrode and the oxide with no vacuum, so it's a shorted capacitor with two interfaces, whose outer planes of metal are 18.1 Å apart. The electrode is 7 atomic planes of rock-salt TiN(111), ending in Ti. It's strained by +1.6% and +1.3% in the plane, to fit the oxide, which has r²SCAN's lattice. The oxide has 9 O atoms beyond its formula for each interface. Its interior is polarised across the layers, from interface 2 towards interface 1, and its planes of Hf and Zr alternate. From interface 1 to 2, its planes of 12 cations have 20, 24, 25, 24, 24, 24 and 21 O atoms before, between and after them. The oxide's first layer at interface 1 is polarised the other way, which makes a head-to-head wall about 5 Å in, with an extra O atom. The learned potential PET-MAD annealed its faces from 2200 K, with springs that kept the electrode whole and the layers from mixing. r²SCAN took the lowest of 3 such stacks, tried 14 local disturbances on it (none of the last round lowered it by over 0.06 eV), and relaxed its atoms and period. It is one model, and a real interface has many structures. The Zr atoms at the head-to-head wall can trap electrons, which then count in the charge state of a defect beside them.", "method": "XPS binding energies by ΔSCF in VASP 6.6.1, with plane waves to 420 eV and PAW potentials, in the meta-GGA r²SCAN, the meta-GGA LAK and the GGA PBEsol, each self-consistent. A binding energy is the total energy with one core electron taken from one atom, less the ground state's, with the atoms held. The valence electrons relax about the hole. The hole is spherical and has no spin, and the other core electrons are frozen, so there are no multiplets, spin–orbit splittings, satellites or widths. The structures were relaxed beforehand in our DFT code's r²SCAN. The runs have the one k-point (¼, ¼, 0), 0.2 eV of Gaussian smearing and no spin. The electron goes to the Fermi level, so the cell stays neutral. The hole's periodic images are removed by this study's own model of a Gaussian charge between grounded plates, with the oxide's calculated optical permittivity. The metal's electrons screen the hole, partly on its own atom, whose gain is counted in the bands within about 1 eV of the Fermi level. Holes are made only in the metal and within about 5.5 Å of it, since in so small a cell a further one and its images can pull the oxide's conduction band down to the Fermi level. The defect has the lowest form that a search found near its site, from starts that were built by rule or proposed by learned potentials. It's named as it was built, and its bonds show what it became. Only a few of the added and near atoms have a hole. Most near ones were picked for a bond to an added atom or for the largest change of their potential in our DFT code, so they aren't typical. The Fermi level sets its charge. Its own images are removed by that model too, with the static permittivity and a charge that is fitted to the far atoms' levels. The PAW files are Cl_GW, Hf_sv_GW, N, O, Ti_sv and Zr_sv. Where mixing didn't settle, a run went on by direct minimisation, and any error from FEXCP is that first try's.", "known_errors": "Against measurements, this study's HSE06 values (r²SCAN's at metals) were off on average by 0.32 eV (28.4%) in 55 shifts of atoms at interfaces or defects (with the right sign in 50 of the 51 of 0.3 eV or more), 0.33 eV (12.1%) in 16 shifts between layers (with the right sign in 16 of the 16 of 0.3 eV or more) and 0.42 eV (42% of a typical shift of 1 eV) in 38 lines counted from another element's or from a metal's Fermi level. Our marks are 25% with nine right signs in ten for each of the first two groups, and 0.5 eV for the third. By those, the first misses. Without GeO₂'s values, whose miss led us to change Ge's PAW file, the first group was 0.29 eV (26.6%) off, and the first misses. 49 more measured values have no calculated one. A measured peak's assignment to a bonding is itself often inferred, and some were measured on another shell, as Ga's and Ge's 3d. Of the shifts in the first two groups, O's 12 were 0.50 eV (32.1%) off. As a test of the frozen core, HSE06's shifts between gas molecules were set against all-electron ΔSCF in PySCF: Cl 2p was, on average over 2 shifts, 0.04 eV (4%) too large; Ti 2p was, in one shift, 0.29 eV (7%) too large; O 1s was, on average over 15 shifts, 0.02 eV (1%) off. The oxide's binding energies include this model's interface dipole, and are probably too high: against 18 measurements, such stacks' barriers for electrons in our DFT code's HSE06 were 0.8 eV off on average (25%) with oxidised interfaces and 1.3 eV (42%) with stoichiometric ones, mostly too low. In r²SCAN, in two stacks on Ru, a 4 × 4 mesh of k-points lowered the metal's line by 0.12 to 0.13 eV, which can be most of a metal atom's shift, and six of the oxide's by up to 0.06 eV (6% of a shift of 1 eV). In four stacks, twice the area moved eight of the oxide's lines by −0.07 to +0.12 eV. It raised most those whose hole draws part of an electron into the oxide, as happens where the barrier is low. ", "notes": ["The oxide's first layer at interface 1 is polarised the other way, which makes a head-to-head wall about 5 Å in, with an extra O atom. The Zr atoms at the head-to-head wall can trap electrons, which then count in the charge state of a defect beside them.", "No value is given where the hole and its periodic images pull an empty level of the oxide down to the Fermi level, and so draw electrons from the metal, which sudden photoemission need not do. That is so in r²SCAN, LAK and PBEsol for O186 in the clean stack and O174 in the clean stack."], "conventions": "A shift is positive where the binding energy is higher, and counts from a layer's mean line in the clean stack: Ti 2p from that of the electrode and O 1s from that of the orthorhombic Hf₀.₅Zr₀.₅O₂. A mean line is that of the layer's regular inner atoms, with their mean initial state and the mean screening of up to three of them. In the oxide they are those 3 to 5.5 Å from the metal, which screens them more than it would a thick film, and so unevenly that this zero is uncertain by a few tenths of an eV. A shift's initial-state part is that of the core's Kohn–Sham level in the ground state, and its final-state part is the rest, which comes from how the hole is screened. Each binding energy is calculated as a difference from the same line in a gas, and put on an absolute scale by the measured Cl 2p₃/₂ at 207.22 eV in HCl (as given in Jolly, Lawrence Berkeley Laboratory report LBL-2565, 1974, on an old scale that is probably about 0.2 eV low), Ti 2p₃/₂ at 465.4 eV in TiCl₄ (as given in Kahk, Faraday Discuss., 236, 364, 2022) and O 1s at 539.9 eV in H₂O (as given in Huang, J. Chem. Theory Comput., 20, 7990, 2024). A shift uses no measured value. Bader charges are our DFT code's, in r²SCAN, without the hole. Atoms keep their numbers in the clean stack. A depth counts from the plane that divides two layers, which an interface's own atoms can lie on either side of. Added atoms follow the last. A change is an atom's binding energy with the defect, less its own in the clean stack. Places in Å count from the defect's centre, with z across the layers.", "mean_lines_of_the_clean_stack": [{"line": "Ti 2p", "layer": "electrode", "inner_atoms": 40, "of_which_a_hole_counts_in_the_mean": 1, "shift_eV": "the zero", "Ti 2p₃/₂ binding energy from the Fermi level, eV": {"r²SCAN": 455.15, "LAK": 455.02, "PBEsol": 455.59}, "standard_deviation_of_their_initial_state_shifts_in_PBEsol_eV": 0.03}, {"line": "O 1s", "layer": "orthorhombic Hf₀.₅Zr₀.₅O₂", "inner_atoms": 49, "of_which_a_hole_counts_in_the_mean": 1, "shift_eV": "the zero", "O 1s binding energy from the Fermi level, eV": {"r²SCAN": 531.78, "LAK": 531.75, "PBEsol": 531.77}, "standard_deviation_of_their_initial_state_shifts_in_PBEsol_eV": 0.37, "part of the line that is screening by the other layers, in the continuum model, eV": -0.31}], "the_same_atoms_in_the_clean_stack": [{"atom": "Ti122", "place": "in the electrode's outer plane at interface 1", "bonds_angstrom": {"N105": 2.045, "N102": 2.063, "N101": 2.083, "O361": 2.136, "O363": 2.157, "O144": 2.431}, "bader_charge": 1.74, "Ti 2p shift, eV": {"r²SCAN": -0.26, "LAK": -0.29, "PBEsol": -0.22}, "parts_of_PBEsol's_shift_eV": {"initial_state": -0.01, "final_state": -0.21}, "Ti 2p₃/₂ binding energy from the Fermi level, eV": {"r²SCAN": 454.89, "LAK": 454.73, "PBEsol": 455.38}}, {"atom": "O145", "place": "1.3 Å outside the electrode's outer plane at interface 1", "bonds_angstrom": {"Hf155": 2.074, "Ti124": 2.156, "Ti123": 2.166, "Ti127": 2.179, "Hf157": 2.828}, "bader_charge": -1.41, "O 1s shift, eV": {"r²SCAN": -0.19, "LAK": -0.14, "PBEsol": -0.16}, "parts_of_PBEsol's_shift_eV": {"initial_state": 0.34, "final_state": -0.5}, "O 1s binding energy from the Fermi level, eV": {"r²SCAN": 531.6, "LAK": 531.61, "PBEsol": 531.61}}], "with_the_defect": [{"place": "0.9 Å into the electrode from the electrode's outer plane at interface 1", "new_bonds_angstrom": {"Ti81–Cl375": 2.44, "Ti84–Cl375": 2.49, "Ti85–Cl375": 2.47, "Ti122–Cl375": 2.35, "Ti123–Cl375": 2.34, "Ti127–Cl375": 2.33}, "atoms_with_a_hole": [{"atom": "Cl375", "which": "added", "place": "0.9 Å into the electrode from the electrode's outer plane at interface 1", "bonds_angstrom": {"Ti127": 2.327, "Ti123": 2.34, "Ti122": 2.345, "Ti81": 2.436, "Ti85": 2.472, "Ti84": 2.491}, "bader_charge": -0.91, "Cl 2p₃/₂ binding energy from the Fermi level, eV": {"r²SCAN": 201.67, "LAK": 201.81, "PBEsol": 201.53}}, {"atom": "Ti122", "which": "bonded to the added Cl", "place": "in the electrode's outer plane at interface 1", "bonds_angstrom": {"N105": 2.066, "N101": 2.08, "O363": 2.109, "O361": 2.27, "Cl375": 2.345, "O144": 2.576}, "bader_charge": 1.45, "Ti 2p shift, eV": {"r²SCAN": -0.85, "LAK": -0.91, "PBEsol": -0.74}, "parts_of_PBEsol's_shift_eV": {"initial_state": -0.55, "final_state": -0.19}, "Ti 2p₃/₂ binding energy from the Fermi level, eV": {"r²SCAN": 454.3, "LAK": 454.11, "PBEsol": 454.86}, "change_eV": {"r²SCAN": -0.59, "LAK": -0.62, "PBEsol": -0.52}, "parts_of_PBEsol's_change_eV": {"initial_state": -0.53, "final_state": 0.01}}, {"atom": "O145", "which": "2.9 Å from the defect's centre", "place": "1.3 Å outside the electrode's outer plane at interface 1", "bonds_angstrom": {"Hf155": 2.071, "Ti124": 2.09, "Ti123": 2.227, "Ti127": 2.343}, "bader_charge": -1.4, "O 1s shift, eV": {"r²SCAN": -0.39, "LAK": -0.36, "PBEsol": -0.36}, "parts_of_PBEsol's_shift_eV": {"initial_state": 0.19, "final_state": -0.55}, "O 1s binding energy from the Fermi level, eV": {"r²SCAN": 531.39, "LAK": 531.39, "PBEsol": 531.41}, "change_eV": {"r²SCAN": -0.21, "LAK": -0.21, "PBEsol": -0.2}, "parts_of_PBEsol's_change_eV": {"initial_state": -0.14, "final_state": -0.06}}], "near_atoms_angstrom": {"Cl375": [0.0, 0.0, 0.0], "Ti127": [1.81, 1.06, 1.01], "Ti123": [-1.78, 1.07, 1.07], "Ti122": [0.07, -2.07, 1.1], "Ti81": [-1.64, -0.98, -1.51], "Ti85": [0.03, 1.97, -1.49], "Ti84": [1.75, -0.99, -1.48], "O361": [1.62, -0.8, 2.16], "O145": [-0.04, 1.88, 2.2], "N118": [-3.0, -0.01, -0.2], "N101": [-1.48, -2.62, -0.18], "N103": [-1.48, 2.68, -0.19], "N105": [1.58, -2.63, -0.19], "O144": [-1.74, -0.8, 2.43], "N107": [1.56, 2.67, -0.23], "N106": [3.1, -0.04, -0.17], "N63": [-1.47, 0.89, -2.6]}, "PBEsol's initial-state changes of the near atoms' lines, with no hole, eV": {"Ti127 2p": -0.38, "Ti123 2p": -0.49, "Ti122 2p": -0.53, "Ti81 2p": 0.03, "Ti85 2p": 0.05, "Ti84 2p": 0.01, "O361 1s": -0.1, "O145 1s": -0.14, "N118 1s": -0.03, "N101 1s": 0.12, "N103 1s": 0.07, "N105 1s": 0.06, "O144 1s": -0.09, "N107 1s": 0.09, "N106 1s": 0.08, "N63 1s": 0.15}}], "agreement_of_the_functionals_on_the_changes": {"margin": 0.1, "all methods": {"on_each_atom's_sign": {"agree": 2, "disagree": 0}, "on_each_pair's_order": {"agree": 1, "disagree": 0}}, "LAK against r²SCAN": {"on_each_atom's_sign": {"agree": 2, "disagree": 0}, "on_each_pair's_order": {"agree": 1, "disagree": 0}, "mean_difference": -0.015, "mean_absolute_difference_as_percent_of_the_mean_size": 3.8, "mean_absolute_difference_in_changes_between_atoms_as_percent_of_their_mean_size": 7.9}, "PBEsol against r²SCAN": {"on_each_atom's_sign": {"agree": 2, "disagree": 0}, "on_each_pair's_order": {"agree": 1, "disagree": 0}, "mean_difference": 0.04, "mean_absolute_difference_as_percent_of_the_mean_size": 10.0, "mean_absolute_difference_in_changes_between_atoms_as_percent_of_their_mean_size": 15.8}}, "median minutes for one hole on 32 CPUs, with each functional starting from the last one's orbitals": {"PBEsol": 25.3, "r²SCAN": 19.9, "LAK": 17.9}, "run_times": ["single points of the ground state in VASP, in PBEsol, then r²SCAN, then LAK, 2 runs (374 atoms): 3,047 to 4,543 s each on 32 vCPUs (AMD EPYC).", "single points with a core hole in VASP, in PBEsol, then r²SCAN, then LAK, 9 runs (374 atoms): 2,576 to 10,112 s each on 32 vCPUs (AMD EPYC, Intel Xeon)."]}